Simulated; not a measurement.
{"formula": "Ba3Si6O9N4", "space_group": "P3", "property": "dielectric response", "method": {"name": "r²SCAN perturbation theory, at 0 K", "program": "dft", "known_error": "In our tests against measurements, in r²SCAN, electronic permittivities of main-group and closed-shell compounds were typically 4% too high (65 crystals), and static ones under 20 were 4% off (85, mostly measured at room temperature)."}, "notes": ["The indices and the reflectance, at normal incidence, hold well below the gap and above the vibrations, and the polarisability is by Clausius and Mossotti's relation. A single permittivity is a mean over directions, and the single index and the reflectance follow from the mean electronic permittivity. The principal indices are listed lowest first, and the birefringence is their spread.", "Tensors have x along a and y in the plane of a and b, and a Born tensor is that of the atom at its site's listed position, with a row for each direction of the field. An element's sites are numbered in the structure's order.", "The listed frequencies are harmonic, at Γ and transverse, with each degenerate set given once. Stability away from Γ wasn't calculated.", "The static permittivity is for a cell that keeps its shape, so it leaves out any part from a piezoelectric strain.", "The remaining notes are on the crystal's structure and ground state.", "The gap in r²SCAN is typically 20 to 30% too narrow, by our tests."], "values": {"static_permittivity": 8.8, "electronic_permittivity": 3.12, "ionic_permittivity": 5.67, "refractive_index": 1.77, "principal_refractive_indices": [1.754, 1.774, 1.774], "birefringence": 0.02, "reflectance_below_the_gap": 0.077, "electronic_polarisability_Å3_per_formula_unit": 30.7, "static_permittivity_tensor": [[9.08, 0, 0], [0, 9.08, 0], [0, 0, 8.23]], "electronic_permittivity_tensor": [[3.15, 0, 0], [0, 3.15, 0], [0, 0, 3.08]], "born_charges_e": [{"site": "Ba1", "mean": 2.66, "tensor": [[2.57, -0.02, 0], [0.02, 2.57, 0], [0, 0, 2.84]]}, {"site": "Ba2", "mean": 2.76, "tensor": [[2.88, 0.04, 0], [-0.04, 2.88, 0], [0, 0, 2.51]]}, {"site": "Ba3", "mean": 2.66, "tensor": [[2.66, -0.02, 0], [0.02, 2.66, 0], [0, 0, 2.68]]}, {"site": "Si1", "mean": 3.13, "tensor": [[2.89, -0.01, -0.13], [0.27, 3.61, -0.12], [-0.01, -0.01, 2.91]]}, {"site": "Si2", "mean": 3.08, "tensor": [[3.39, 0.23, 0.07], [-0.02, 2.87, -0.08], [-0.1, -0.18, 2.99]]}, {"site": "O1", "mean": -1.99, "tensor": [[-1.67, 0.07, 0.1], [0.04, -1.96, -0.11], [0.09, -0.11, -2.33]]}, {"site": "O2", "mean": -1.92, "tensor": [[-2.63, 0.43, 0.72], [0.42, -1.6, -0.09], [0.63, -0.06, -1.54]]}, {"site": "O3", "mean": -1.94, "tensor": [[-1.7, -0.07, 0.01], [-0.03, -1.72, 0.3], [0.08, 0.33, -2.38]]}, {"site": "N1", "mean": -2.29, "tensor": [[-2.62, 0.07, 0], [-0.07, -2.62, 0], [0, 0, -1.62]]}, {"site": "N2", "mean": -2.3, "tensor": [[-2.5, -0.19, -0.54], [-0.17, -2.62, -0.12], [-0.48, -0.09, -1.79]]}], "infrared_active_frequencies_cm-1": [68, 88, 91, 106, 118, 136, 142, 171, 171, 214, 251, 256, 290, 305, 315, 315, 346, 366, 369, 393, 396, 429, 434, 471, 482, 519, 556, 632, 639, 686, 756, 878, 892, 894, 954, 959, 963, 965, 981, 1010, 1011, 1045], "permittivity_that_each_adds": [0.04, 0.87, 0.08, 0.19, 0.39, 1.21, 0.57, 0.05, 0.2, 0.0, 0.03, 0.0, 0.2, 0.0, 0.07, 0.0, 0.01, 0.3, 0.01, 0.0, 0.14, 0.0, 0.08, 0.0, 0.3, 0.01, 0.05, 0.01, 0.0, 0.03, 0.0, 0.36, 0.18, 0.0, 0.08, 0.01, 0.09, 0.0, 0.02, 0.08, 0.02, 0.01], "other_optical_frequencies_cm-1": [], "highest_polar_longitudinal_frequency_cm-1": 1105}, "structure": {"cell": {"a": 7.256, "c": 6.796}, "sites": [["Ba", "1a", 0, 0, 0], ["Ba", "1b", "1/3", "2/3", 0.1277], ["Ba", "1c", "2/3", "1/3", 0.1891], ["Si", "3d", 0.0403, 0.7868, 0.4843], ["Si", "3d", 0.451, 0.0738, 0.6962], ["O", "3d", 0.0097, 0.7205, 0.257], ["O", "3d", 0.1188, 0.4107, 0.5447], ["O", "3d", 0.3924, 0.016, 0.9226], ["N", "1a", 0, 0, 0.5333], ["N", "3d", 0.4251, 0.2942, 0.6319]], "relaxed_in": "r²SCAN", "starting_structure": "a calculated one from the Materials Project"}, "ground_state": {"method": "r²SCAN", "program": "dft", "energy_above_hull_meV_per_atom": 0, "magnetic_order": "none"}, "notes_on_the_results": {"notes": ["Of the 5.67 that the ions add to the mean permittivity, 1.21 comes from the vibration at 136 cm⁻¹ (kinetic energy 46% Ba, 30% O and 16% Si), 0.87 from that at 88 cm⁻¹ (40% Ba, 22% O, 22% Si and 16% N) and 0.57 from that at 142 cm⁻¹ (72% O, 15% Ba and 13% Si). The polar vibrations' mean frequency, weighted by what each adds and taken over inverse squares, is 142 cm⁻¹.", "The lowest optical vibration's kinetic energy is 95% Ba, and the highest one's 57% O and 42% Si."]}, "run_times": {"this_property": ["r²SCAN DFPT Γ-point phonons, permittivity and Born charges with their ground state (22 atoms, 4×4×4 k-mesh, 4×4×4 k-mesh for the density and further k-points of its own for the field's response): 48 s on 16 vCPUs (AMD EPYC)."]}}